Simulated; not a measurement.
{"formula": "CuGaSe2", "space_group": "I-42d", "property": "the gap, split-off energies, and Rashba and valley splittings of an insulator", "method": {"name": "a study of the band edges with spin–orbit coupling, starting from the crystal as relaxed in r²SCAN", "program": "dft", "settings": {"functional": "r2SCAN"}, "run_in": "r²SCAN with spin–orbit coupling", "as_run": ["The DFT code calculated the crystal again in r²SCAN with spin–orbit coupling, self-consistently and with no atom moved."], "in_general": "The DFT code finds the band edges self-consistently with spin–orbit coupling, on the ground state's structure. A Rashba or other linear coefficient is half the slope at which the spins' branches part, from where time reversal joins them. In r²SCAN, split-off energies lie typically 5% under the measurements in Carrier and Wei (arXiv:cond-mat/0403409). One giant Rashba splitting matches Sakano's photoemission (arXiv:1205.3005). The gaps are too narrow. The DFT code gives the levels and spins. Our own scripts take their differences and slopes, and take the crystal field out of a split-off energy by Hopfield's model."}, "notes": ["The DFT code calculated the crystal again in r²SCAN with spin–orbit coupling, self-consistently and with no atom moved."], "values": {"band_gap_with_spin–orbit_coupling_in_r²SCAN_in_eV": 0.54, "split-off_energy_of_the_valence_edge_in_r²SCAN_in_eV": 0.141, "spin_splitting_at_the_valence_edge_in_r²SCAN_in_meV": 3, "linear_coefficient_of_the_valence_edge's_spin_splitting_in_r²SCAN_in_eV_Å": 0.15, "share_of_Rashba's_pattern_in_the_valence_edge's_spins_in_r²SCAN_in_%": 0, "share_of_the_valence_edge's_spins_on_one_axis_in_r²SCAN_in_%": 50, "overall_share_of_the_valence_edge's_spins_on_one_axis_in_r²SCAN_in_%": 50, "split-off_energy_of_the_conduction_edge_in_r²SCAN_in_eV": null, "spin_splitting_at_the_conduction_edge_in_r²SCAN_in_meV": 0, "linear_coefficient_of_the_conduction_edge's_spin_splitting_in_r²SCAN_in_eV_Å": 0.1, "share_of_Rashba's_pattern_in_the_conduction_edge's_spins_in_r²SCAN_in_%": 0, "share_of_the_conduction_edge's_spins_on_one_axis_in_r²SCAN_in_%": 50, "overall_share_of_the_conduction_edge's_spins_on_one_axis_in_r²SCAN_in_%": 50, "valley_splitting_of_the_valence_edge_in_r²SCAN_in_meV": 0}, "structure": {"cell": {"a": 5.608, "c": 11.097}, "sites": [["Cu", "4a", 0, 0, 0], ["Ga", "4b", 0, 0, 0.5], ["Se", "8d", 0.2464, 0.25, 0.125]], "relaxed_in": "r²SCAN", "starting_structure": "a measured one from the Crystallography Open Database"}, "notes_on_the_results": {"notes": ["Band gap with the coupling: 0.54 eV, direct, at Γ, against 0.57 eV without it.", "Without the coupling, the valence edge at Γ has three levels within 109 meV. With it, the second pair of levels there lies 85 meV lower than the first, and the third 204 meV lower. That fits one threefold level which the crystal field has split, with a split-off energy of 141 meV, though the levels' orbitals weren't examined.", "Without the coupling, the conduction edge isn't a threefold level that lies clear of the other bands, so it gets no split-off energy.", "Spins at the valence edge: the band's two branches lie 2.7 meV apart. The edge lies 0.009 Å⁻¹ from Γ, where time reversal makes them meet, and under 1 meV higher than the band there. Near Γ they part by 2αk, with a linear coefficient α of 0.15 eV Å across [0 0 1] and next to nothing along it. The spins turn the opposite way to k as k goes round the point, in Dresselhaus's pattern. Their component along any one axis makes up at most 50% of their squared length, with each direction of k weighted by its splitting squared. By the same measure, Rashba's pattern makes up 0%.", "Spins at the conduction edge: the band's two branches lie within 1 meV of each other. Near Γ they part by 2αk, with a linear coefficient α of 0.10 eV Å across [0 0 1] and next to nothing along it. The spins turn the opposite way to k as k goes round the point, in Dresselhaus's pattern. Their component along any one axis makes up at most 50% of their squared length, with each direction of k weighted by its splitting squared. By the same measure, Rashba's pattern makes up 0%."]}, "run_times": {"this_calculation": ["r²SCAN+SOC single point with band energies (8 atoms, 5×5×5 k-mesh, with a search for the band edges over many further k-points): 51 s on 16 vCPUs (AMD EPYC)."]}}